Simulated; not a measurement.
{"formula": "MgVF6", "space_group": "P-1", "property": "phonon spectrum", "method": {"name": "harmonic phonons by finite displacements in r²SCAN+U", "program": "The DFT code for the forces and phonopy 4.13 for the dynamical matrices, with our own scripts for the force constants, their interpolation and the sums", "known_error": "In our tests of r²SCAN on magnetic insulators, mostly with a U, the highest optical frequency at Γ, without any longitudinal shift, was typically 1% from the measured one and at worst 35% (17 crystals), and the entropy, which lacks the spins' part, up to 22% too low (4). Those tests had phonopy's usual interpolation, and not this one, which hasn't been tested against measurement. It's least sure for the softest sound waves, which it can make too stiff or too soft, and so for the displacements, above all in layers, chains or molecules."}, "notes": ["The force constants are from frozen waves at 8 distinct wavevectors, on a superlattice that is at least 10 Å across.", "The LO–TO splitting is from Born charges and ε∞ found by perturbation theory with PBEsol+U, on the crystal as relaxed in PBEsol+U, with a U of 2.4 eV on V, so the longitudinal modes and the highest frequency are less sure than the rest.", "The optical frequencies at Γ are without the shift of the longitudinal modes.", "The sums over the modes are given whether or not the crystal survives to each temperature, and leave out anharmonicity, thermal expansion and the spins' part.", "An instability between the calculated wavevectors could be missed, as could a weak one to a uniform strain.", "The Debye temperature is that of a Debye spectrum with the same mean frequency, and can lie far from the usual one, which rests on the sound waves.", "Wavevectors q are in the reciprocal axes of the conventional cell.", "The remaining notes are on the crystal's structure and ground state.", "In our tests on five chlorides and bromides, the gap in r²SCAN with a U was up to 1.5 eV too narrow. We have tested no fluoride, whose gap may be several eV too narrow.", "r²SCAN+U can choose the wrong magnetic order, or give one to a crystal that really has none.", "A U can give moments to a compound with one d electron that really has none, as it does the metal SrVO₃, and VO₂, whose ions really pair.", "With a U, an order of the d orbitals can distort a crystal far more than it really does."], "caution": "Some of these results are doubtful; see the notes after them.", "structure": {"cell": {"a": 5.068, "b": 5.091, "c": 5.312, "alpha": 62.1, "beta": 61.61, "gamma": 60.46}, "sites": [["Mg", "1a", 0, 0, 0], ["V", "1h", 0.5, 0.5, 0.5], ["F", "2i", 0.1528, 0.7409, 0.7437], ["F", "2i", 0.2662, 0.6446, 0.2533], ["F", "2i", 0.3612, 0.1617, 0.7358]], "relaxed_in": "r²SCAN+U (U = 1 eV on V)", "starting_structure": "a calculated one from the Materials Project"}, "values": {"has_imaginary_modes": false, "highest_frequency_cm-1": 743, "optical_frequencies_at_gamma_cm-1": [98, 108, 169, 176, 181, 206, 261, 267, 275, 284, 295, 304, 317, 398, 399, 426, 505, 572, 575, 595, 661], "highest_longitudinal_frequency_at_gamma_cm-1": 743, "frequencies_at_zone_boundary_cm-1": {"q = (1/2, 0, 1/2)": [76, 84, 120, 132, 153, 173, 176, 183, 200, 245, 252, 260, 277, 279, 298, 408, 417, 439, 439, 561, 588, 594, 642, 646], "q = (0, 1/2, 1/2)": [76, 87, 104, 136, 150, 171, 175, 186, 212, 240, 245, 254, 259, 264, 269, 320, 406, 412, 448, 585, 595, 609, 623, 648], "q = (1/2, 1/2, 0)": [77, 83, 117, 131, 149, 175, 179, 188, 201, 238, 248, 263, 269, 277, 309, 405, 419, 437, 443, 560, 588, 602, 636, 646], "q = (1/2, 0, 0)": [92, 97, 110, 122, 125, 164, 183, 224, 231, 243, 255, 276, 309, 329, 346, 356, 357, 388, 397, 541, 557, 569, 671, 705], "q = (0, 1/2, 0)": [92, 100, 105, 126, 126, 166, 182, 211, 242, 243, 255, 272, 317, 329, 340, 344, 354, 385, 413, 535, 554, 561, 673, 717], "q = (1/2, 1/2, 1/2)": [96, 111, 114, 123, 132, 163, 179, 212, 222, 241, 241, 277, 308, 337, 345, 351, 354, 362, 410, 536, 552, 576, 673, 708], "q = (0, 0, 1/2)": [98, 112, 112, 119, 147, 159, 206, 214, 230, 235, 245, 270, 323, 324, 328, 346, 352, 376, 399, 537, 550, 557, 675, 730]}, "dispersion_cm-1": {"(ζ, 0, 0)": {"ζ = 0": [0, 0, 0, 98, 108, 169, 176, 187, 206, 263, 274, 284, 295, 304, 306, 317, 399, 422, 428, 505, 575, 595, 661, 721], "ζ = 1/8*": [38, 39, 42, 101, 110, 169, 177, 193, 203, 256, 270, 293, 295, 307, 316, 319, 394, 417, 423, 510, 573, 592, 663, 719], "ζ = 1/4*": [71, 72, 76, 110, 116, 169, 178, 199, 210, 251, 269, 284, 302, 310, 323, 351, 380, 401, 412, 521, 569, 583, 667, 713], "ζ = 3/8*": [88, 91, 103, 115, 124, 167, 181, 210, 225, 246, 266, 276, 303, 321, 337, 360, 378, 381, 400, 534, 562, 574, 670, 708], "ζ = 1/2": [92, 97, 110, 122, 125, 164, 183, 224, 231, 243, 255, 276, 309, 329, 346, 356, 357, 388, 397, 541, 557, 569, 671, 705]}, "(0, ζ, 0)": {"ζ = 0": [0, 0, 0, 98, 108, 169, 180, 182, 207, 264, 273, 284, 295, 304, 307, 317, 399, 415, 436, 505, 573, 584, 661, 734], "ζ = 1/8*": [36, 38, 42, 104, 110, 169, 180, 184, 208, 256, 275, 284, 294, 310, 316, 321, 394, 409, 431, 509, 572, 581, 663, 732], "ζ = 1/4*": [67, 71, 76, 114, 117, 170, 179, 190, 214, 252, 272, 287, 290, 312, 325, 349, 382, 394, 420, 518, 567, 573, 667, 726], "ζ = 3/8*": [86, 92, 99, 119, 126, 169, 181, 202, 225, 253, 261, 279, 304, 317, 338, 356, 365, 388, 411, 529, 560, 565, 671, 720], "ζ = 1/2": [92, 100, 105, 126, 126, 166, 182, 211, 242, 243, 255, 272, 317, 329, 340, 344, 354, 385, 413, 535, 554, 561, 673, 717]}, "(0, 0, ζ)": {"ζ = 0": [0, 0, 0, 98, 108, 169, 177, 181, 209, 266, 269, 284, 295, 304, 316, 317, 399, 411, 438, 505, 574, 579, 661, 738], "ζ = 1/8*": [36, 37, 51, 103, 111, 170, 179, 183, 210, 261, 266, 291, 294, 309, 316, 319, 394, 405, 433, 510, 571, 576, 663, 737], "ζ = 1/4*": [68, 70, 97, 113, 117, 170, 186, 190, 214, 256, 258, 287, 299, 313, 325, 331, 379, 391, 421, 520, 563, 570, 668, 734], "ζ = 3/8*": [90, 95, 118, 119, 131, 166, 198, 204, 222, 246, 250, 277, 309, 318, 337, 342, 360, 379, 406, 531, 554, 562, 673, 731], "ζ = 1/2": [98, 112, 112, 119, 147, 159, 206, 214, 230, 235, 245, 270, 323, 324, 328, 346, 352, 376, 399, 537, 550, 557, 675, 730]}}, "density_of_states": {"bin_width_cm-1": 40, "percent_of_modes": [0, 2, 11, 9, 9, 7, 12, 10, 4, 7, 6, 1, 1, 4, 6, 2, 6, 2, 0]}, "mean_frequency_cm-1": 317, "mean_frequency_by_element_cm-1": {"Mg": 330, "V": 377, "F": 304}, "debye_temperature_of_the_mean_frequency_K": 608, "widest_gap_cm-1": 48, "branch_groups": [{"branches": 19, "range_cm-1": [0, 457], "kinetic_energy_percent": {"F": 75, "Mg": 15}}, {"branches": 5, "range_cm-1": [505, 743], "kinetic_energy_percent": {"F": 74, "V": 24}}], "zero_point_energy_meV_per_atom": 58.9, "vibrational_free_energy_meV_per_atom": {"50 K": 59, "100 K": 57, "200 K": 47, "298 K": 28, "600 K": -65, "1000 K": -246}, "vibrational_entropy_J_per_K_mol_atoms": {"50 K": 1.3, "100 K": 5.4, "200 K": 14.2, "298 K": 21.6, "600 K": 37.0, "1000 K": 49.2}, "isochoric_heat_capacity_J_per_K_mol_atoms": {"50 K": 3.2, "100 K": 9.0, "200 K": 16.5, "298 K": 20.1, "600 K": 23.5, "1000 K": 24.4}, "isochoric_specific_heat_at_298_K_J_per_g_K": 0.849, "mean_on_site_force_constant_N_per_m": {"Mg": 176, "V": 566, "F": 139}, "rms_displacement_along_one_axis_at_298_K_Å": {"Mg": 0.089, "V": 0.078, "F": 0.115}, "rms_displacement_along_one_axis_at_0_K_Å": {"Mg": 0.052, "V": 0.039, "F": 0.065}, "rms_displacement_by_axis_at_298_K_Å": {"Mg": {"a": 0.089, "b": 0.089, "c": 0.086}, "V": {"a": 0.079, "b": 0.079, "c": 0.076}, "F": {"a": 0.115, "b": 0.115, "c": 0.116}}}, "ground_state": {"method": "r²SCAN+U", "program": "dft", "energy_above_hull_meV_per_atom": 0, "magnetic_order": "ferromagnetic", "kind_of_order_is_decided_in_this_method": false}, "notes_on_the_results": {"notes": ["For the interpolation, each force constant, apart from the dipoles' part, which is summed by Ewald's method, is shared among its pair's periodic images, with weights that fall as the seventh power of their distance, and the shares are then adjusted to meet Born and Huang's conditions of rotational invariance and zero stress. That leaves the modes at the superlattice's own wavevectors as they were calculated.", "The zone's boundary is listed only where a wave doubles the cell. The softest mode there has 53% of its kinetic energy on F, 32% on V and 15% on Mg. F moves furthest.", "The forces are those of its calculated ferromagnetic order at 0 K.", "Its d or f orbitals are ordered, and how its modes split depends on which of their states the search found.", "The dispersion's lines are in the reciprocal axes of the conventional cell, and run from Γ up to the wave that doubles the primitive cell. A point with * is interpolated, which is least sure for the lowest branches, and can make a real mode imaginary, or an imaginary one real. At ζ = 0 the longitudinal modes have their shift for that direction.", "The remaining notes are on the crystal's structure and ground state.", "The crystal's relaxation began in space group R-3 with 8 atoms in the primitive cell, and didn't keep that symmetry.", "The magnetic order is undecided, since the lowest states are too close to rank with confidence.", "The gap depends on the order: in r²SCAN+U and on the same k-points, another state, with opposed spins and no net moment, has a gap that is 0.06 eV wider."]}, "run_times": {"this_property": ["r²SCAN+U single point, 124 runs (spin-polarised): from 10 s (8 atoms, 6×6×6 k-mesh) to 43 s (16 atoms, 108 k-points) on 16 vCPUs (AMD EPYC), summing to 51 min.", "PBEsol+U single point, 4 runs (8 atoms, spin-polarised): from 5 s (48 k-points, light settings) to 10 s (108 k-points) on 4 vCPUs (AMD EPYC), summing to 30 s.", "PBEsol+U search for the lowest filling of the orbitals, 2 runs (8 atoms, 3×3×3 k-mesh, spin-polarised, light settings): 5 to 26 s each on 4 vCPUs (AMD EPYC).", "PBEsol+U relaxation, 2 runs (8 atoms, spin-polarised): 15 s (108 k-points, 9 steps) and 17 s (7×7×7 k-mesh, 2 steps) on 16 vCPUs (AMD EPYC).", "PBEsol+U single point with band energies, 2 runs (8 atoms, 7×7×7 k-mesh, spin-polarised): 11 s (bands at 30 k-points) and 12 s (bands at 262 k-points) on 16 vCPUs.", "PBEsol+U DFPT permittivity and Born charges with their ground state (8 atoms, 6×6×6 k-mesh, further k-points of its own for the field's response, spin-polarised): 1.8 min on 16 vCPUs (AMD EPYC).", "phonopy, phonon spectrum and thermal properties from given force constants (8 atoms): 4 s on 4 vCPUs (AMD EPYC).", "phonopy, phonon spectrum and thermal properties from given force constants (8 atoms): 32 s on 1 vCPU (Intel Xeon).", "phonopy, phonon density of states from given force constants (8 atoms): 14 s on 1 vCPU (Intel Xeon).", "phonopy, phonon dispersion from given force constants (8 atoms): 1 s on 1 vCPU (Intel Xeon).", "Together these used 14 vCPU-hours."]}}